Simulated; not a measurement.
{"material": "amorphous Al₅₆Hf₄₄ oxynitride with 30% N", "family": "amorphous high-κ oxides", "design": {"base": "Al", "second": "Hf", "second_percent": 44, "third": null, "third_percent": 0, "fourth": null, "fourth_percent": 0, "nitrogen": 30}, "nominal_atomic_percent": {"Al": 22.44, "Hf": 17.63, "N": 17.98, "O": 41.95}, "method": "One cell of this glass, which learned potentials quenched from the melt and DFT then relaxed. One cell's values scatter about the glass's. Springs kept the hot anions from pairing. So fast a quench leaves more disorder than a real glass has, and the composition may really crystallise or unmix. VASP then calculated the cells in r²SCAN+rVV10 at one k-point, without spin. A cell counts as relaxed if no force is over 0.15 eV/Å. A learned potential proposes how the ions follow a strain or a field, and directions in which it slides are pinned. That can leave one cell's modulus a fifth too high. The moduli are Voigt's averages, an upper bound. Neighbours are counted within 1.32 times the cation's usual distance to its three nearest anions, and their means are over the cations. The mean bond length averages each kind of bond's median. The formation energy is from the elements' crystals and molecules, whose runs had their own cutoff and k-meshes, with no correction. The electrons' responses are plain r²SCAN's. The spectrum is of independent electrons on a finer mesh, with the empty bands raised by HSE06's shift. Tauc's line is fitted where α is 30,000 to 200,000 per cm, and no gap is given where it ends well below the cells' lowest transitions. The index is at 633 nm, from ε∞ in a finite field, with that spectrum's dispersion.", "check_against_measurements": {"summary": "Against measurements on dense films and bulk glasses of oxides and oxynitrides, this method's mean error, and its root-mean-square error in a change, were: density 1% low and 5% (45 cases); Young's modulus 18% low and 21% (29 cases); index 1% high and 3% (34 cases); dielectric constant κ 3% low and 37% (76 cases); Tauc gap 13% low and 23% (31 cases, and 1 with no value). Over amorphous materials of all sorts, they were 1% high and 2% for 50 bond lengths, and 1% high and 13% for 53 coordination numbers. No formation energy or thermal conductivity was compared.", "properties": {"density": {"bar": "met", "least_change_taken_as_resolved": "12%"}, "Young's modulus": {"bar": "missed, with an error in a change of 21% (23% among films), against a bar of 11% and 64% for predicting no change", "least_change_taken_as_resolved": "26%"}, "refractive index": {"bar": "missed, with an error in a change of 4.1% among films, against a bar of 3.5% and 19% for predicting no change", "least_change_taken_as_resolved": "7%"}, "dielectric constant κ": {"bar": "missed, with an error in a change of 37% (45% among films), against a bar of 15% and 90% for predicting no change", "least_change_taken_as_resolved": "57%"}, "Tauc gap": {"bar": "missed, with an error in a change of 23%, against a bar of 9% and 39% for predicting no change", "least_change_taken_as_resolved": "26%"}, "mean bond length": {"bar": "missed, with an error in a change of 2.7% among films, against a bar of 2% and 22% for predicting no change", "least_change_taken_as_resolved": "4%"}, "mean coordination number": {"bar": "missed, with an error in a change of 13% (15% among films), against a bar of 10% and 69% for predicting no change", "least_change_taken_as_resolved": "17%"}}}, "atoms_in_the_cell": {"Al": 24, "Hf": 17, "N": 18, "O": 43}, "density_g_per_cm3": 6.593, "youngs_modulus_gpa": 172.79, "mean_coordination": 5.293, "mean_bond_length_angstrom": 1.999, "formation_energy_ev_per_atom": -2.795, "static_dielectric_constant": 16.529, "refractive_index": 2.078, "tauc_gap_ev": 3.872, "bulk_modulus_gpa": 149.532, "shear_modulus_gpa": 66.081, "electronic_dielectric_constant": 4.164, "hse06_gap_between_levels_at_gamma_ev": 4.018, "failures": [], "structure_from_the_learned_potential": {"cubic_cell_side_angstrom": 10.533, "positions_angstrom": {"Al": [[9.442, 8.937, 2.998], [8.437, 9.087, 0.109], [4.176, 0.82, 5.04], [6.491, 1.944, 3.005], [9.727, 8.865, 5.868], [7.928, 6.546, 7.211], [7.203, 7.163, 2.421], [1.896, 3.812, 7.683], [2.377, 4.648, 4.614], [3.963, 1.25, 1.973], [4.633, 3.707, 3.565], [2.067, 1.43, 9.853], [5.71, 6.757, 10.132], [4.108, 1.331, 7.946], [10.486, 5.019, 8.792], [0.007, 3.254, 5.923], [7.506, 3.801, 5.584], [6.57, 1.283, 6.81], [4.422, 6.321, 2.773], [6.61, 4.561, 1.361], [5.35, 9.835, 2.552], [8.58, 6.495, 10.039], [9.725, 0.985, 4.114], [3.082, 6.668, 8.789]], "Hf": [[1.271, 3.359, 1.772], [1.106, 6.421, 1.263], [3.933, 3.909, 0.101], [6.922, 8.865, 4.753], [8.858, 3.595, 2.918], [9.91, 6.121, 4.159], [6.672, 1.347, 10.337], [7.191, 3.922, 8.531], [5.148, 6.213, 5.872], [0.391, 9.377, 9.057], [1.927, 9.094, 3.344], [1.239, 7.086, 6.592], [3.238, 9.291, 0.07], [6.196, 9.098, 8.206], [10.392, 0.693, 1.089], [9.637, 1.576, 8.064], [1.478, 10.525, 6.283]], "N": [[7.836, 2.538, 6.964], [9.24, 4.252, 4.925], [1.617, 5.612, 8.153], [1.368, 10.162, 0.214], [0.035, 4.996, 2.476], [10.522, 1.445, 5.729], [0.059, 3.413, 7.852], [2.984, 2.242, 0.84], [10.3, 2.175, 2.59], [8.482, 7.535, 3.841], [5.835, 0.798, 1.557], [4.639, 1.898, 3.569], [0.968, 8.761, 5.223], [3.591, 9.842, 2.013], [6.722, 5.096, 6.738], [4.848, 4.506, 1.849], [4.084, 5.191, 4.491], [9.624, 7.098, 6.484]], "O": [[8.865, 9.86, 4.612], [7.712, 5.384, 2.426], [1.121, 0.816, 8.311], [5.024, 1.937, 6.326], [9.863, 9.933, 7.288], [7.318, 2.93, 1.551], [3.044, 2.767, 8.552], [8.237, 2.443, 9.493], [6.919, 10.128, 6.514], [4.706, 8.244, 9.384], [1.745, 8.676, 7.779], [9.514, 8.09, 9.578], [6.61, 7.734, 6.49], [2.211, 7.53, 10.213], [5.819, 0.771, 8.423], [6.779, 8.927, 2.675], [1.824, 3.631, 5.931], [0.308, 7.857, 2.499], [7.043, 9.814, 9.875], [2.489, 3.542, 3.294], [0.569, 2.306, 10.515], [8.073, 1.656, 3.78], [8.047, 7.508, 0.865], [10.207, 5.729, 10.401], [2.549, 0.189, 4.462], [3.654, 6.88, 7.022], [5.661, 7.129, 4.053], [5.531, 6.994, 1.398], [4.393, 5.678, 9.51], [3.44, 0.229, 6.731], [1.302, 6.01, 4.887], [2.8, 7.122, 2.56], [0.266, 10.282, 3.052], [5.662, 3.055, 9.674], [2.192, 4.855, 0.583], [6.997, 5.3, 10.302], [8.894, 9.9, 1.581], [8.737, 5.427, 8.473], [5.269, 10.006, 4.39], [6.523, 3.6, 4.094], [9.43, 0.205, 9.786], [3.561, 0.383, 9.448], [7.089, 7.314, 8.87]]}}, "structure_relaxed_by_dft": {"cubic_cell_side_angstrom": 10.52, "positions_angstrom": {"Al": [[9.421, 8.926, 3.005], [8.429, 9.093, 0.095], [4.173, 0.823, 5.04], [6.485, 1.94, 3.004], [9.724, 8.857, 5.902], [7.913, 6.53, 7.187], [7.181, 7.166, 2.402], [1.896, 3.819, 7.671], [2.374, 4.653, 4.598], [3.966, 1.247, 1.959], [4.558, 3.688, 3.516], [2.067, 1.428, 9.851], [5.699, 6.743, 10.105], [4.114, 1.337, 7.949], [10.464, 5.014, 8.781], [0.01, 3.25, 5.916], [7.491, 3.777, 5.567], [6.566, 1.278, 6.804], [4.427, 6.317, 2.761], [6.614, 4.536, 1.35], [5.331, 9.829, 2.572], [8.557, 6.492, 10.022], [9.722, 0.983, 4.119], [3.078, 6.72, 8.767]], "Hf": [[1.272, 3.348, 1.771], [1.083, 6.414, 1.261], [3.919, 3.92, 0.087], [6.924, 8.855, 4.748], [8.836, 3.587, 2.923], [9.88, 6.127, 4.151], [6.685, 1.342, 10.33], [7.187, 3.916, 8.517], [5.148, 6.196, 5.847], [0.411, 9.349, 9.057], [1.924, 9.086, 3.355], [1.267, 7.069, 6.573], [3.237, 9.28, 0.091], [6.163, 9.084, 8.188], [10.371, 0.688, 1.1], [9.632, 1.577, 8.055], [1.488, 0.003, 6.29]], "N": [[7.837, 2.528, 6.95], [9.229, 4.242, 4.924], [1.612, 5.618, 8.151], [1.373, 10.147, 0.234], [0.032, 4.984, 2.475], [10.511, 1.439, 5.746], [0.062, 3.415, 7.837], [2.98, 2.248, 0.836], [10.303, 2.173, 2.611], [8.447, 7.527, 3.818], [5.827, 0.792, 1.549], [4.644, 1.881, 3.562], [0.971, 8.754, 5.238], [3.576, 9.846, 2.03], [6.707, 5.071, 6.717], [4.849, 4.507, 1.829], [4.09, 5.184, 4.47], [9.603, 7.079, 6.456]], "O": [[8.876, 9.827, 4.628], [7.713, 5.381, 2.407], [1.13, 0.805, 8.322], [5.019, 1.946, 6.325], [9.871, 9.924, 7.306], [7.325, 2.904, 1.522], [3.045, 2.77, 8.549], [8.24, 2.45, 9.472], [6.925, 10.109, 6.512], [4.649, 8.217, 9.324], [1.776, 8.642, 7.791], [9.498, 8.074, 9.558], [6.591, 7.713, 6.475], [2.174, 7.538, 10.2], [5.819, 0.769, 8.415], [6.764, 8.93, 2.681], [1.829, 3.637, 5.916], [0.298, 7.837, 2.528], [7.007, 9.785, 9.863], [2.531, 3.545, 3.28], [0.567, 2.302, 10.508], [8.068, 1.619, 3.763], [8.027, 7.513, 0.853], [10.176, 5.717, 10.392], [2.539, 0.197, 4.471], [3.628, 6.866, 6.972], [5.657, 7.115, 4.034], [5.512, 7.009, 1.376], [4.372, 5.681, 9.479], [3.455, 0.221, 6.739], [1.302, 6.012, 4.857], [2.799, 7.128, 2.555], [0.262, 10.268, 3.054], [5.659, 3.049, 9.667], [2.191, 4.865, 0.598], [6.985, 5.298, 10.286], [8.877, 9.881, 1.587], [8.715, 5.419, 8.457], [5.249, 9.979, 4.408], [6.554, 3.577, 4.05], [9.401, 0.188, 9.797], [3.568, 0.385, 9.454], [7.064, 7.309, 8.849]]}}, "run_times": ["melt and quench on the learned potential PET-MAD-S 1.6 (with VASP's single points, to correct its pressure), 5 runs (97 to 102 atoms): 5,913 to 11,270 s each on 4 vCPUs (AMD EPYC, Intel Xeon).", "r²SCAN+rVV10 relaxation in VASP, 6 runs (97 to 102 atoms): 201 to 772 s each on 16 vCPUs (AMD EPYC, Intel Xeon).", "r²SCAN response to a field in VASP, 4 runs (100 to 102 atoms): 997 to 2,195 s each on 16 vCPUs (AMD EPYC).", "r²SCAN+rVV10 force constants in VASP, 4 runs (100 to 102 atoms): 431 to 805 s each on 16 vCPUs (AMD EPYC, Intel Xeon).", "r²SCAN+rVV10 elastic constants in VASP, 6 runs (97 to 102 atoms): 708 to 1,314 s each on 16 vCPUs (AMD EPYC, Intel Xeon).", "HSE06 levels in VASP, 4 runs (100 to 102 atoms): 158 to 225 s each on 16 vCPUs (AMD EPYC).", "r²SCAN optical spectrum in VASP, 4 runs (100 to 102 atoms): 356 to 676 s each on 16 vCPUs (AMD EPYC, Intel Xeon).", "melt and quench on the learned potential PET-MAD-S 1.6 (100 atoms): 3,540 s on 4 vCPUs (Intel Xeon)."]}